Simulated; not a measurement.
{"material": "amorphous As₂₀Ge₂₀Se₃₃Te₂₇", "nominal_atomic_percent": {"As": 20.0, "Ge": 20.0, "Se": 33.0, "Te": 27.0}, "how_its_cells_were_made": "A learned potential (a NEP) cooled 6 melts of about 100 atoms (starting temperature 1200 K) at 0.7 K/ps, under 0.3 GPa, and another, PET-MAD, annealed them. VASP, in r²SCAN+rVV10 without spin, then relaxed each glass's atoms and volume at 0 K. The melts were cooled under a load, which was chosen to bring six trial glasses near their measured densities. So fast a quench leaves more disorder than a real glass has, and the composition may really crystallise or unmix.", "cell": "Number 5 of 6. One cell's values scatter about the glass's.", "atoms_in_the_cell": {"As": 20, "Ge": 20, "Se": 33, "Te": 27}, "structure": {"method": "A learned potential's quench, last relaxed in r²SCAN+rVV10 by our DFT code.", "cubic_cell_side_angstrom": 14.69, "positions_angstrom": {"As": [[0.28, 0.15, 2.75], [2.04, 8.19, 0.93], [1.22, 7.36, 13.44], [0.1, 7.21, 2.12], [13.84, 7.82, 10.52], [1.8, 1.64, 1.5], [7.48, 11.64, 4.5], [5.77, 2.65, 9.46], [12.77, 9.54, 13.69], [2.18, 1.11, 12.0], [13.97, 4.53, 0.07], [3.0, 1.38, 9.68], [2.08, 8.83, 9.64], [9.64, 11.99, 10.84], [13.0, 3.59, 2.17], [8.48, 6.91, 7.78], [7.86, 11.4, 2.09], [4.52, 13.23, 7.66], [8.54, 5.56, 4.32], [5.07, 9.46, 2.79]], "Ge": [[12.02, 9.2, 11.38], [9.1, 4.49, 7.42], [6.62, 0.95, 1.0], [3.59, 1.01, 3.11], [5.32, 1.86, 12.71], [5.3, 9.71, 13.72], [0.14, 10.9, 3.27], [8.63, 5.6, 0.74], [11.21, 10.79, 4.53], [13.81, 1.06, 9.75], [4.99, 7.24, 13.95], [1.35, 5.93, 6.89], [0.91, 2.67, 9.39], [9.58, 14.07, 5.69], [12.92, 4.51, 11.14], [8.41, 9.86, 11.41], [5.04, 10.68, 10.04], [11.53, 1.49, 6.91], [1.1, 7.64, 4.31], [4.41, 1.86, 6.11]], "Se": [[4.05, 14.49, 12.73], [13.39, 0.15, 7.59], [11.72, 11.18, 10.06], [5.11, 14.15, 2.11], [7.55, 10.47, 13.55], [10.17, 12.53, 13.21], [8.56, 1.77, 2.15], [13.53, 9.26, 2.11], [5.95, 12.81, 9.58], [6.69, 9.0, 10.0], [7.39, 9.03, 2.26], [3.84, 10.75, 12.11], [14.18, 7.08, 5.95], [3.58, 10.08, 8.24], [5.96, 0.43, 7.24], [12.64, 6.08, 9.31], [3.25, 6.79, 12.33], [1.97, 9.87, 4.37], [7.02, 5.34, 2.48], [4.48, 10.92, 0.9], [5.43, 2.83, 0.18], [7.66, 14.04, 4.32], [5.11, 11.27, 4.44], [2.4, 13.99, 8.65], [2.88, 6.27, 5.05], [8.06, 3.49, 5.52], [11.26, 0.73, 4.65], [4.54, 3.66, 11.36], [13.37, 11.84, 4.86], [2.35, 6.51, 8.96], [7.21, 14.11, 13.94], [0.62, 4.09, 11.31], [4.9, 2.78, 3.98]], "Te": [[11.68, 4.09, 7.03], [10.76, 8.19, 7.34], [4.59, 4.01, 7.55], [7.14, 6.0, 13.26], [14.02, 2.1, 13.71], [0.83, 3.53, 3.05], [0.56, 3.46, 6.94], [0.59, 9.92, 12.91], [9.89, 7.76, 11.24], [12.77, 1.04, 1.32], [11.93, 5.65, 13.4], [14.47, 9.55, 8.67], [12.63, 12.17, 13.6], [9.72, 3.19, 0.37], [8.09, 3.95, 9.83], [3.89, 6.41, 1.47], [0.24, 14.05, 11.48], [7.06, 7.26, 5.68], [1.15, 12.68, 1.6], [10.45, 11.71, 2.22], [7.72, 1.12, 12.06], [10.3, 11.82, 6.73], [10.49, 7.29, 1.11], [2.56, 0.15, 5.36], [11.67, 2.21, 10.61], [9.33, 0.66, 7.97], [10.96, 8.19, 4.6]]}}, "density": {"method": "The volume that VASP's r²SCAN+rVV10 gave after the learned potential's quench.", "known_error": "It was about 4% under the measured density in 32 chalcogenide glasses and films.", "g_per_cm3": 4.72}, "thermal_conductivity": {"method": "Calculated by the harmonic theory of Allen and Feldman, in r²SCAN+rVV10 without spin, by our plane-wave PAW DFT code. That relaxed the cell's atoms again at its volume, to 0.003 eV/Å, and found its force constants by perturbation theory, at 300 eV and Γ. They were interpolated to 4×4×4 wavevectors, with the long-ranged forces of the Born charges. A mode's diffusivity sums its couplings to the others by the heat flux, and we gave that sum's delta function a Gaussian's standard deviation of 0.36 meV, which is four spacings of the lower half of the modes. The modes have Bose–Einstein statistics, and the structure is frozen at every temperature. Anharmonicity, the long free paths of sound waves, any electrons' heat and a film's interfaces are left out.", "known_error": "It usually reads low, and it failed its check on changes. For about 35 chalcogenide glasses and films at room temperature, it gave a median of about 0.75 of the measured value, and 0.6 to 1.15 for eight in ten. Most bulk selenides read about 0.7, as did Ge₂Sb₂Te₅, the best-measured film, while one laboratory's films and two Te-rich glasses mostly read high. It followed the changes among bulk Ge–Ga–Se glasses, but among like tellurides it did worse than assuming none. Other temperatures are unchecked, and many such glasses soften or crystallise below 600 K.", "at_300_k_w_per_m_k": 0.135, "along_x_y_and_z_at_300_k_w_per_m_k": [0.144, 0.114, 0.147], "by_temperature_w_per_m_k": {"100 K": 0.124, "150 K": 0.13, "200 K": 0.133, "250 K": 0.134, "300 K": 0.135, "400 K": 0.136, "500 K": 0.136, "600 K": 0.136}}, "dielectric_response": {"method": "Perturbation theory in r²SCAN+rVV10 by our DFT code, on one shifted k-point, with the ions' part from the harmonic modes at Γ. One soft mode can dominate that part in a cell.", "known_error": "These weren't checked against measurements, and defect levels in a quenched cell's gap can inflate them. In 99 chalcogenide cells the electronic constant was a median 6% above that of a method in VASP, and the static one 9%. In this cell, the program warned that the k-points may be too few for this response.", "electronic_dielectric_constant": 9.41, "static_dielectric_constant": 13.6, "mean_born_charges_e": {"As": 1.01, "Ge": 2.24, "Se": -1.4, "Te": -0.7}}, "run_times": ["r²SCAN+rVV10 relaxation, perturbation theory with a field and Allen–Feldman sums in our DFT code (100 atoms): 1,183 s on 16 vCPUs (AMD EPYC)."]}